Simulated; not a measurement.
{"formula": "Sc3CrO6", "space_group": "R-3", "property": "the electronic and static permittivities, Born charges and optical vibrations at Γ", "method": {"name": "the dielectric response, starting from the crystal as relaxed in B3LYP", "program": "our DFT code", "run_in": "B3LYP", "as_run": ["Our DFT code calculated the response to a field and the vibrations at Γ by perturbation theory in B3LYP, for the relaxed crystal, in its magnetic order and averaged over that order's domains. The force constants come from a coarser k-mesh than usual, on which soft polar vibrations come out too soft."], "by_quantity": ["birefringence: B3LYP, of the electrons alone, at long wavelengths; in size", "refractive index: B3LYP, of the electrons alone, at long wavelengths"], "in_general": "Perturbation theory gives the electronic permittivity and, except in most magnets, the Born charges. Where it can't take the ground state's functional, another stands in. Harmonic vibrations give the ions' part. Against measurements, r²SCAN's electronic permittivity was typically 5% off (HSE06's 2%), at worst 31% high or 66% low, and the top frequency 3%. Across 120 crystals, r²SCAN's static permittivity was typically 4% off below 20, and 21% above. Our DFT code gives the electrons' response and force constants. A repeat uses VASP. Our own scripts take slopes where runs give only forces or Berry phases, impose symmetry and sum rules, find the modes, and apply Gonze and Lee's formulas."}, "notes": ["Our DFT code calculated the response to a field and the vibrations at Γ by perturbation theory in B3LYP, for the relaxed crystal, in its magnetic order and averaged over that order's domains. The force constants come from a coarser k-mesh than usual, on which soft polar vibrations come out too soft."], "values": {"electronic_permittivity": 4.19, "static_permittivity": 13.4, "refractive_index": 2.047, "birefringence": 0.015, "lowest_optical_vibration_at_Γ_in_cm⁻¹": 170, "highest_vibration_at_Γ_without_the_longitudinal_shift_in_cm⁻¹": 693, "highest_vibration_at_Γ_with_the_longitudinal_shift_in_cm⁻¹": 733}, "structure": {"cell": {"a": 8.821, "c": 10.293}, "sites": [["Sc", "18f", 0.0424, 0.2669, 0.2054], ["Cr", "3a", 0, 0, 0], ["Cr", "3b", 0, 0, 0.5], ["O", "18f", 0.0256, 0.2091, 0.4011], ["O", "18f", 0.027, 0.1864, 0.8783]], "relaxed_in": "B3LYP", "starting_structure": "a calculated one from the Alexandria database"}, "notes_on_the_results": {"notes": ["Electronic permittivity ε∞, with the ions held: 4.21 in the plane of a and b and 4.15 along c, with a mean of 4.19. Well below the gap and above the vibrations, the mean gives a refractive index of 2.047, and the birefringence is 0.015, with the lower index for a field along c.", "Born charges in e, as means over directions: Sc +3.71, Cr1 +3.11 (principal values +2.77, +2.77 and +3.80), Cr2 +3.21 (principal values +2.44, +3.59 and +3.59), O1 −2.38 (principal values −3.05, −2.09 and −1.99), O2 −2.39 (principal values −3.01, −2.47 and −1.69).", "Static permittivity, with the ions free and the cell held: 13.9 in the plane of a and b and 12.6 along c, with a mean of 13.4. Of the 9.25 that the ions add to the mean, 1.86 comes from the vibration at 308 cm⁻¹ (kinetic energy 49% O, 30% Sc and 21% Cr), 1.83 from that at 396 cm⁻¹ (61% O, 28% Cr and 12% Sc) and 1.02 from that at 397 cm⁻¹ (69% O and 24% Cr). The lowest vibration that adds 0.1 or more is at 243 cm⁻¹ (65% Sc, 18% O and 17% Cr), and adds 0.12. The polar vibrations' mean frequency, weighted by what each adds and taken over inverse squares, is 369 cm⁻¹.", "Optical vibrations at Γ, without the longitudinal shift, run from 170 to 693 cm⁻¹, and number 57. The lowest one's kinetic energy is 60% Sc, 26% O and 14% Cr, and the highest one's 97% O. With the field that a long polar wave brings, the highest frequency in any direction is 733 cm⁻¹, and that vibration's kinetic energy is 72% O and 21% Sc."]}, "run_times": {"this_calculation": ["Our DFT code, B3LYP DFPT Γ-point phonons with their ground state (40 atoms, 2×2×2 k-mesh, spin-polarised): 2.7 h on 32 vCPUs (AMD EPYC).", "Our DFT code, B3LYP single point (40 atoms, 9 k-points, spin-polarised): 45 s on 16 vCPUs (AMD EPYC).", "Our DFT code, B3LYP DFPT permittivity and Born charges with their ground state (40 atoms, 9 k-points, spin-polarised): 13 min on 32 vCPUs (AMD EPYC).", "Together these used 93 vCPU-hours."]}}